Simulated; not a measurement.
{"formula": "KCuRhBr6", "space_group": "C2", "property": "band gap", "method": {"name": "HSE06, without phonons or spin–orbit coupling", "program": "dft", "known_error": "In our tests on 44 magnetic insulators of 3d metals, HSE06 missed the measured gap, mostly an edge of absorption, by 0.7 eV on average, and was usually too wide."}, "notes": ["The least direct gap is taken within one spin.", "HSE06's band edges were sought on its k-mesh, at points where the ground state's bands lie at or near their edges, and where its own levels pointed to a narrower gap. So a place that symmetry doesn't fix is usually taken from those bands, and is only rough.", "Coordinates of k are in the reciprocal axes of the conventional cell.", "The remaining notes are on the crystal's structure and ground state.", "r²SCAN binds monovalent Cu in halides too weakly against divalent Cu and the metal, by 0.3 to 0.5 eV for each Cu atom in our tests against measurement. So it makes the real CuCl, CuBr and CuI unstable, and halides with less Cu too stable.", "r²SCAN+rVV10 can choose the wrong magnetic order, or give one to a crystal that really has none."], "caution": "The crystal's structure or ground state is in some doubt; see the notes after the results.", "structure": {"cell": {"a": 6.444, "b": 11.461, "c": 7.162, "beta": 90.92}, "sites": [["K", "2a", 0, 0, 0], ["Cu", "2b", 0, 0.3353, 0.5], ["Rh", "2b", 0, 0.6731, 0.5], ["Br", "4c", 0.1417, 0.5157, 0.3043], ["Br", "4c", 0.1846, 0.823, 0.3109], ["Br", "4c", 0.193, 0.1875, 0.2859]], "relaxed_in": "r²SCAN+rVV10", "starting_structure": "a calculated one from the Alexandria database"}, "values": {"band_gap_eV": 1.77, "gap_type": "indirect", "valence_top_at": "near k = (0.54, 0, −0.24)", "conduction_bottom_at": "near k = (0.45, 0, 0.38)", "least_direct_gap_eV": 1.84, "least_direct_gap_at": "zone-boundary point k = (0.5, 0.5, −0.5)", "sizes_of_the_largest_moments_within_atomic_spheres_μB": {"Cu": 0.62}}, "ground_state": {"method": "r²SCAN+rVV10", "program": "dft", "energy_above_hull_meV_per_atom": 62, "band_gap_eV": 0.33, "magnetic_order": "ferromagnetic", "kind_of_order_is_decided_in_this_method": false}, "notes_on_the_results": {"notes": ["Both edges belong to the minority spin.", "The remaining notes are on the crystal's structure and ground state.", "The crystal's relaxation began in space group P312 with 9 atoms in the primitive cell, and didn't keep that symmetry.", "The magnetic order is undecided, since the lowest states are too close to rank with confidence."]}, "run_times": {"this_property": ["HSE06 single point with band energies (9 atoms, 36 k-points, bands at 7 k-points, spin-polarised): 61 s on 16 vCPUs (Intel Xeon)."]}}